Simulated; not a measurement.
{"material": "amorphous SiO₂/largely crystalline HfO₂ with an oxide layer of 75% Ba and 25% Ca", "family": "dipole layers between amorphous silica and largely crystalline hafnia", "design": {"dopant": "Ca", "codopant": "Ba", "share": 75}, "added_cations_1e14_per_cm2": {"Ba": 5.44, "Ca": 1.81}, "method": "Learned potentials made this structure. NEP89 quenched the two films, and PET-MAD relaxed them, and then, with every mass set to 25 u, melted the middle of the stack at 5000 K, held it at 3200 K for 4.5 ps, cooled it to 1400 K in 9 ps and then to 100 K, and relaxed it. r²SCAN at 500 eV (PAW, Γ point, dipole correction) then relaxed it for up to 12 steps, towards 0.12 eV/Å. Atoms tagged 0 stayed where the potentials put them, and those tagged 2 moved as one body. The undoped stacks' and crystalline oxides' values were calculated beforehand in the DFT code, with the same PAW files. A threshold shift is the vacuum step of a blank, which is the same stack with a layer of HfO₂, less this stack's.", "check_against_measurements": "This method missed its check: for six elements, differences between mean shifts were 0.32 V off, where 0.25 was allowed and predicting no change gives 0.44. That supports a large change's direction, and not its size. The other quantities are unchecked. No measured shift was compared for Ba. No measured shift was compared for Ca.", "limits": "There is no silicon channel, gate metal or fixed charge, and the layer was put at the interface by hand. The potentials have no explicit long-range electrostatics. PET-MAD's energies favour large dipoles more than r²SCAN's do, so it probably exaggerates differences between layers. The slab's free faces can set its gap. The melt's height is fixed by an assumed volume for each oxide, which the added thickness mostly repeats.", "note": "This is one small glass. Its step scatters from glass to glass by 0.6 to 1.2 V, depending on the layer, so only the mean of many is a prediction. A state's shares are as the DFT code divides it among the atoms, and another division would give other shares.", "zero_of_the_shifts": "The blank only adds HfO₂ to HfO₂, which should shift nothing, yet its vacuum step lies 0.26 ± 0.05 V from that of the stack with no layer, for an unknown cause. So the zero of these shifts is unsure by about that much, and those from the blank were mostly more negative than the measured ones.", "threshold_shift_of_all_cells_V": {"mean": -1.33, "standard_error": 0.085, "cells": 128, "mean_from_the_stack_with_no_layer": -1.065}, "r2SCAN": {"vacuum_step_hafnia_less_silica_eV": 0.945, "slab_gap_eV": 3.104, "highest_filled_state_shares": {"O": 0.96, "Si": 0.0, "Hf": 0.04, "Ba": 0.01, "Ca": 0.0}, "lowest_empty_state_shares": {"O": 0.67, "Si": 0.21, "Hf": 0.0, "Ba": 0.08, "Ca": 0.04}, "threshold_shift_V": -1.861, "largest_force_left_eV_per_angstrom": 0.109, "dopants": {"Ba": {"effective_coordination_number": 5.56, "oxygen_bond_angstrom": 2.696, "share_of_its_oxygens_on_Si": 0.75, "share_of_its_oxygens_on_Hf": 0.39}, "Ca": {"effective_coordination_number": 3.64, "oxygen_bond_angstrom": 2.316, "share_of_its_oxygens_on_Si": 0.57, "share_of_its_oxygens_on_Hf": 0.43}}, "Si_O_Si_bridges": 40, "oxygens_on_one_Si": 16, "O_O_bonds": 0}, "structure_from_the_learned_potentials": {"cell_angstrom": [10.5, 10.5, 30.0], "elements": "O O O O O O O O O O Si O O Si O Si O Si Si Si O O Si O Si Si O O O O O O O O O Si Si Si Si O O O O Si Si Si Si O O O O O O Si O Si Si Si O Si Si O O O Si O O O O O O O O O Hf O O Hf O O O O Hf Hf O Hf Hf O O O O O O O Hf Hf Hf O O O Hf O O O O Hf O O O O O Hf Hf O O O O Hf O O O Hf Hf O O Hf Hf O O O Hf O Hf O O Hf Hf O Hf O Hf O O O Ba Ba O Ca Ba O O O Ca Ba O O O Ba O Ba", "tags": "1111110101100110011011001100011111101000000011001010110101000101010000002122121222221111211211111221122111122212122222112121221122222111112122111111111111111111", "positions_angstrom": [[3.571, 5.592, 13.176], [6.107, 6.468, 12.812], [9.224, 10.042, 10.892], [1.157, 0.788, 10.646], [9.508, 5.461, 11.523], [8.901, 4.934, 14.058], [4.453, 9.65, 7.009], [9.903, 2.348, 10.902], [8.537, 1.467, 6.561], [8.539, 7.523, 10.231], [4.964, 5.35, 12.404], [7.376, 3.233, 5.248], [0.946, 4.693, 7.25], [9.15, 1.7, 15.916], [5.889, 0.248, 10.93], [6.876, 3.673, 9.171], [5.668, 2.308, 6.773], [5.57, 9.409, 11.849], [1.12, 2.455, 10.694], [7.638, 4.477, 6.289], [7.471, 4.81, 10.185], [6.998, 2.133, 9.677], [7.037, 1.801, 6.033], [3.736, 7.984, 9.068], [1.228, 10.237, 16.1], [10.032, 0.807, 10.286], [4.227, 7.091, 6.662], [0.634, 2.072, 6.841], [2.06, 8.692, 7.143], [0.384, 8.101, 11.473], [5.627, 3.889, 12.478], [4.483, 5.927, 10.824], [1.689, 10.381, 14.551], [1.241, 8.579, 16.353], [0.617, 6.308, 13.445], [10.15, 5.696, 7.273], [9.839, 8.539, 10.391], [1.544, 3.213, 7.579], [5.978, 0.838, 9.42], [6.539, 0.26, 5.656], [0.088, 8.867, 8.975], [5.784, 6.479, 8.638], [7.687, 3.846, 7.787], [4.573, 2.698, 7.899], [7.006, 7.539, 13.636], [4.94, 7.141, 9.848], [0.469, 8.68, 7.393], [9.09, 5.178, 6.148], [5.688, 8.245, 10.716], [5.279, 3.87, 8.813], [6.745, 9.053, 12.963], [10.352, 9.984, 6.617], [1.866, 3.205, 11.85], [1.644, 7.125, 17.167], [9.738, 0.863, 8.748], [9.576, 6.063, 13.126], [5.798, 6.813, 7.031], [8.702, 5.899, 10.165], [4.536, 1.378, 8.854], [9.944, 0.983, 7.147], [3.575, 8.362, 7.479], [8.617, 7.39, 13.218], [6.461, 5.6, 6.202], [3.289, 6.855, 16.865], [6.073, 9.755, 6.872], [10.145, 0.328, 16.177], [9.519, 5.755, 8.766], [6.605, 8.215, 6.72], [3.15, 3.108, 7.238], [6.627, 10.364, 8.288], [1.504, 2.949, 9.166], [10.481, 7.232, 6.876], [4.595, 1.372, 22.935], [9.836, 5.93, 21.125], [1.093, 8.093, 24.325], [1.09, 9.347, 22.741], [2.172, 0.402, 17.211], [6.342, 5.508, 23.224], [1.393, 2.44, 18.775], [1.095, 6.621, 22.937], [6.341, 4.133, 24.694], [8.089, 9.349, 22.742], [9.842, 5.51, 23.224], [4.594, 2.841, 24.326], [6.84, 7.401, 15.195], [1.558, 3.328, 20.718], [3.029, 2.253, 17.604], [10.009, 2.893, 20.477], [8.092, 6.624, 22.934], [4.226, 4.099, 18.442], [4.782, 1.452, 18.203], [1.096, 4.095, 22.745], [6.045, 2.717, 20.151], [1.128, 4.787, 19.402], [4.711, 4.389, 20.511], [1.196, 6.504, 20.487], [4.649, 0.962, 20.301], [2.844, 1.694, 24.752], [2.842, 4.134, 24.703], [2.726, 5.133, 21.175], [8.132, 1.992, 20.583], [9.838, 1.695, 24.752], [2.844, 6.945, 24.752], [6.719, 6.574, 18.256], [9.104, 5.517, 18.457], [4.933, 5.86, 17.732], [9.096, 8.13, 19.763], [6.342, 9.385, 24.7], [8.093, 1.376, 22.926], [4.593, 6.623, 22.933], [2.573, 7.855, 21.034], [9.84, 0.259, 23.225], [6.492, 2.63, 17.848], [6.341, 6.942, 24.751], [9.842, 6.944, 24.75], [4.599, 9.348, 22.74], [4.59, 4.096, 22.743], [2.842, 0.259, 23.224], [6.63, 7.965, 20.735], [7.858, 0.579, 19.226], [1.092, 1.371, 22.941], [4.53, 8.096, 20.771], [4.594, 8.093, 24.324], [7.645, 1.636, 16.53], [2.843, 9.386, 24.693], [8.092, 2.843, 24.321], [7.956, 9.512, 20.534], [6.244, 4.34, 16.853], [8.093, 4.101, 22.739], [6.347, 1.692, 24.749], [8.092, 8.093, 24.326], [9.841, 4.136, 24.696], [6.345, 0.256, 23.224], [3.457, 2.72, 20.542], [2.929, 0.378, 21.171], [10.038, 3.785, 18.517], [7.968, 6.432, 19.945], [8.13, 3.154, 18.866], [1.092, 2.844, 24.329], [4.54, 9.575, 19.568], [2.843, 5.506, 23.229], [9.838, 9.386, 24.697], [4.468, 6.352, 19.624], [6.467, 5.309, 21.06], [9.756, 9.8, 13.562], [1.105, 9.965, 19.737], [1.336, 7.456, 18.716], [8.026, 5.867, 16.462], [3.493, 1.61, 13.395], [0.795, 5.935, 16.533], [6.402, 0.379, 21.212], [9.479, 0.31, 21.15], [7.858, 3.333, 12.934], [3.044, 7.892, 14.29], [3.038, 2.741, 15.754], [9.052, 1.829, 14.289], [9.925, 2.98, 16.618], [1.814, 5.909, 11.176], [4.21, 9.616, 12.643], [1.085, 4.158, 14.839]]}, "structure_after_r2SCAN": {"cell_angstrom": [10.5, 10.5, 30.0], "elements": "O O O O O O O O O O Si O O Si O Si O Si Si Si O O Si O Si Si O O O O O O O O O Si Si Si Si O O O O Si Si Si Si O O O O O O Si O Si Si Si O Si Si O O O Si O O O O O O O O O Hf O O Hf O O O O Hf Hf O Hf Hf O O O O O O O Hf Hf Hf O O O Hf O O O O Hf O O O O O Hf Hf O O O O Hf O O O Hf Hf O O Hf Hf O O O Hf O Hf O O Hf Hf O Hf O Hf O O O Ba Ba O Ca Ba O O O Ca Ba O O O Ba O Ba", "tags": "1111110101100110011011001100011111101000000011001010110101000101010000002122121222221111211211111221122111122212122222112121221122222111112122111111111111111111", "positions_angstrom": [[3.764, 5.818, 13.22], [6.374, 6.295, 12.547], [9.194, 10.074, 10.87], [1.116, 0.846, 10.697], [9.486, 5.526, 11.501], [8.919, 4.799, 13.997], [4.453, 9.65, 7.009], [9.868, 2.42, 10.841], [8.537, 1.467, 6.561], [8.488, 7.55, 10.179], [5.035, 5.342, 12.359], [7.376, 3.233, 5.248], [0.946, 4.693, 7.25], [9.21, 1.549, 15.707], [5.982, 0.246, 10.917], [6.876, 3.673, 9.171], [5.668, 2.308, 6.773], [5.606, 9.404, 11.798], [1.081, 2.521, 10.704], [7.638, 4.477, 6.289], [7.461, 4.824, 10.152], [6.998, 2.131, 9.645], [7.037, 1.801, 6.033], [3.736, 7.984, 9.068], [1.361, 10.164, 15.977], [10.003, 0.854, 10.299], [4.227, 7.091, 6.662], [0.634, 2.072, 6.841], [2.06, 8.692, 7.143], [0.309, 8.115, 11.439], [5.512, 3.808, 12.44], [4.501, 5.898, 10.79], [1.878, 10.389, 14.459], [1.387, 8.496, 16.15], [0.594, 6.258, 13.41], [10.15, 5.696, 7.273], [9.775, 8.57, 10.357], [1.544, 3.213, 7.579], [5.978, 0.838, 9.42], [6.539, 0.26, 5.656], [0.088, 8.867, 8.975], [5.784, 6.479, 8.638], [7.687, 3.846, 7.787], [4.573, 2.698, 7.899], [6.972, 7.421, 13.558], [4.932, 7.128, 9.841], [0.469, 8.68, 7.393], [9.09, 5.178, 6.148], [5.686, 8.252, 10.661], [5.279, 3.87, 8.813], [6.739, 8.937, 12.9], [10.352, 9.984, 6.617], [1.832, 3.298, 11.838], [1.662, 6.987, 16.92], [9.738, 0.863, 8.748], [9.564, 5.984, 13.127], [5.798, 6.813, 7.031], [8.68, 5.922, 10.156], [4.536, 1.378, 8.854], [9.944, 0.983, 7.147], [3.575, 8.362, 7.479], [8.625, 7.31, 13.44], [6.461, 5.6, 6.202], [3.286, 6.601, 16.649], [6.073, 9.755, 6.872], [10.26, 0.216, 16.043], [9.519, 5.755, 8.766], [6.605, 8.215, 6.72], [3.15, 3.108, 7.238], [6.627, 10.364, 8.288], [1.504, 2.949, 9.166], [10.481, 7.232, 6.876], [4.644, 1.122, 22.62], [9.891, 5.687, 20.82], [1.142, 7.844, 24.01], [1.139, 9.097, 22.427], [2.335, 0.245, 17.102], [6.39, 5.259, 22.91], [1.318, 2.214, 18.488], [1.144, 6.372, 22.622], [6.39, 3.884, 24.38], [8.138, 9.099, 22.427], [9.891, 5.261, 22.91], [4.643, 2.592, 24.012], [6.415, 7.236, 15.026], [1.593, 3.063, 20.424], [3.115, 2.12, 17.536], [10.032, 2.698, 20.23], [8.141, 6.375, 22.62], [4.599, 3.837, 18.087], [4.89, 1.199, 17.907], [1.144, 3.846, 22.43], [6.082, 2.471, 19.921], [1.182, 4.553, 19.121], [4.783, 4.174, 20.201], [1.264, 6.262, 20.209], [4.723, 0.703, 19.981], [2.893, 1.444, 24.438], [2.891, 3.885, 24.388], [2.797, 4.851, 20.864], [8.158, 1.768, 20.312], [9.887, 1.446, 24.437], [2.893, 6.696, 24.438], [6.817, 6.433, 17.965], [9.152, 5.311, 18.217], [5.109, 5.679, 17.382], [9.18, 7.914, 19.48], [6.391, 9.136, 24.385], [8.142, 1.127, 22.612], [4.642, 6.374, 22.618], [2.671, 7.576, 20.774], [9.889, 0.01, 22.911], [6.494, 2.532, 17.583], [6.39, 6.693, 24.437], [9.891, 6.695, 24.436], [4.647, 9.098, 22.425], [4.638, 3.847, 22.429], [2.891, 0.01, 22.91], [6.709, 7.736, 20.439], [7.927, 0.386, 18.922], [1.14, 1.122, 22.627], [4.616, 7.82, 20.487], [4.643, 7.843, 24.01], [7.674, 1.509, 16.244], [2.892, 9.136, 24.379], [8.141, 2.594, 24.006], [8.02, 9.299, 20.214], [6.434, 4.224, 16.456], [8.141, 3.851, 22.424], [6.396, 1.442, 24.435], [8.14, 7.844, 24.011], [9.89, 3.887, 24.381], [6.394, 0.007, 22.909], [3.476, 2.494, 19.912], [2.971, 0.228, 20.852], [10.043, 3.561, 18.299], [8.062, 6.223, 19.71], [8.122, 2.984, 18.622], [1.141, 2.595, 24.014], [4.588, 9.308, 19.29], [2.892, 5.257, 22.915], [9.886, 9.137, 24.382], [4.535, 6.087, 19.283], [6.517, 5.086, 20.749], [10.043, 9.613, 13.503], [1.147, 9.717, 19.51], [1.383, 7.271, 18.478], [8.198, 5.748, 16.258], [3.602, 1.685, 13.342], [0.678, 5.909, 16.291], [6.462, 0.122, 20.899], [9.53, 0.085, 20.844], [7.764, 3.18, 13.095], [3.719, 8.135, 14.58], [3.134, 2.678, 15.698], [9.147, 1.612, 14.075], [9.952, 2.86, 16.361], [1.871, 6.054, 11.308], [4.253, 9.702, 12.558], [1.205, 4.114, 14.755]]}, "run_times": ["melt and quench of 2 cells with the learned potential PET-MAD, 64 runs (160 atoms): 2,040 to 4,809 s each on 4 vCPUs (AMD EPYC, Intel Xeon).", "r²SCAN relaxation, 128 runs (160 atoms): 93 to 1,182 s each on 16 vCPUs (AMD EPYC, Intel Xeon).", "HSE06 single point, 4 runs (160 atoms): 399 to 710 s each on 16 vCPUs (AMD EPYC, Intel Xeon)."]}